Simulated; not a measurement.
{"formula": "Th5Pb4", "space_group": "P6_3/mcm", "property": "plasma frequency and Fermi velocity", "method": {"name": "r²SCAN", "program": "The DFT code and BoltzTraP2 26.3.1", "known_error": "In our tests on 28 metals, its plasma frequencies missed the measured ones by 13% in the median and were mostly too high, most of all in the magnets Fe and FeSn, at 1.7 and 2.6 times the measured."}, "notes": ["BoltzTraP2 interpolated the bands from 4263 irreducible k-points. The sums over the Fermi surface are at 300 K, without spin–orbit coupling. The plasma frequency is Drude's, unscreened. All electrons are taken to have one mean free path λ, which isn't calculated. Correlations that make electrons heavier are left out."], "caution": "The crystal's structure or ground state is in some doubt; see the notes after the results.", "values": {"plasma_frequency_eV": 2.71, "rms_fermi_velocity_1e5_m_per_s": 3.82, "resistivity_times_mean_free_path_1e-16_ohm_m2": 27.5, "lowest_plasma_frequency_eV": 1.97, "highest_plasma_frequency_eV": 3.77, "resistivity_times_mean_free_path_along_best_axis_1e-16_ohm_m2": 15.3, "resistivity_times_mean_free_path_along_worst_axis_1e-16_ohm_m2": 45.7}, "structure": {"cell": {"a": 9.833, "c": 6.643}, "sites": [["Th", "4d", "1/3", "2/3", 0], ["Th", "6g", 0.2796, 0, 0.25], ["Pb", "2b", 0, 0, 0], ["Pb", "6g", 0.6192, 0, 0.25]], "relaxed_in": "r²SCAN", "starting_structure": "a calculated one from the Materials Project"}, "ground_state": {"method": "r²SCAN", "program": "dft", "energy_above_hull_meV_per_atom": 0, "magnetic_order": "none"}, "notes_on_the_results": {"notes": ["The plasma frequency is 1.97 eV in the ab plane and 3.77 along c, with a root mean square of 2.71. On their own k-mesh, these sums have 0.59 states per eV and atom at the Fermi level.", "The resistivity times λ is 45.7 × 10⁻¹⁶ Ω m² in the ab plane and 15.3 along c, with a harmonic mean of 27.5.", "The remaining notes are on the crystal's structure and ground state.", "Learned potentials relaxed some other structures of this formula and put them higher, and DFT didn't calculate them, so one may still be lower."]}, "run_times": {"this_property": ["r²SCAN single point with band energies, 17 runs (18 atoms, 96 k-points): from 14 s (bands at 20 k-points) to 2.8 min (bands at 1,065 k-points) on 16 vCPUs (AMD EPYC), summing to 25 min.", "BoltzTraP2, band interpolation and Boltzmann transport, 6 runs (18 atoms): from 4 s (11 bands, 20 irreducible k-points) to 33 s (12 bands, 1,575 irreducible k-points) on 4 vCPUs (AMD EPYC), summing to 61 s.", "BoltzTraP2, band interpolation and Boltzmann transport (18 atoms, 12 bands, 4,263 irreducible k-points): 3.2 min on 32 vCPUs (AMD EPYC).", "Together these used 8.4 vCPU-hours."]}}